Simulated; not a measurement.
{"formula": "Bi(CO3)F", "space_group": "P-62m", "property": "band gap under pressure", "method": {"name": "r²SCAN, from cells of slightly less and more volume with the shape and atoms relaxed, at 0 K", "program": "dft", "known_error": "In our tests of r²SCAN on nine mostly stiff crystals without moments, the gap's dE/d ln V was on average 1.0 eV from the measured one and its dE/dP 7 meV per GPa, though a soft crystal's error per GPa can be many times that."}, "notes": ["The slopes leave out spin–orbit coupling, which can change them.", "The remaining notes are on the crystal's structure and ground state.", "With spin–orbit coupling a gap in r²SCAN is usually too narrow, so it needn't be nearer the real one than the gap without."], "caution": "Some of these results are doubtful; see the notes after them.", "values": {"gap_slope_with_pressure_meV_per_GPa": 51.2, "gap_slope_with_log_volume_eV": -6.16, "least_direct_gap_slope_with_log_volume_eV": -6.35, "hydrostatic_bulk_modulus_GPa": 120}, "structure": {"cell": {"a": 7.118, "c": 4.836}, "sites": [["Bi", "3f", 0.3235, 0, 0], ["C", "3g", 0.6077, 0, 0.5], ["O", "3g", 0.4258, 0, 0.5], ["O", "6i", 0.6931, 0, 0.2677], ["F", "1a", 0, 0, 0], ["F", "2c", "1/3", "2/3", 0]], "relaxed_in": "r²SCAN", "starting_structure": "a guess, made by putting other elements into another crystal's structure, and relaxing or resizing it with learned potentials"}, "ground_state": {"method": "r²SCAN", "program": "dft", "energy_above_hull_meV_per_atom": 13, "band_gap_eV": 3.83, "band_gap_with_spin_orbit_eV": 3.02, "magnetic_order": "none"}, "notes_on_the_results": {"notes": ["With 2% less and more volume (steps of 0.02 in ln V), and the shape and atoms relaxed, the pressure changes by +2.52 and −2.29 GPa, which is a bulk modulus of 120 GPa. Each 1% of volume changes a by 0.38% and c by 0.24%.", "The r²SCAN gap changes by +123 meV when squeezed and by −124 meV when stretched, so dE/d ln V is −6.16 eV and dE/dP is 51.2 meV per GPa.", "The least direct gap changes by +126 meV when squeezed and by −127 meV when stretched, so its dE/d ln V is −6.35 eV and its dE/dP is 52.8 meV per GPa.", "A small strain leads to a lower energy, so the structure may be unstable, and these results are for it with its symmetry kept.", "The remaining notes are on the crystal's structure and ground state.", "Without spin–orbit coupling, a wide gap in r²SCAN of an oxide of Bi is typically within about 10% of the measured edge of absorption."]}, "run_times": {"this_property": ["r²SCAN relaxation in a fixed cell, 5 runs (18 atoms, 216 k-points): from 10 s (2 steps) to 23 s (5 steps) on 16 vCPUs (AMD EPYC), summing to 78 s.", "r²SCAN single point with band energies, 3 runs (18 atoms, 80 k-points, bands at 25 k-points): 12 to 15 s each on 4 vCPUs (AMD EPYC), summing to 41 s.", "Together these used 24 vCPU-minutes."]}}